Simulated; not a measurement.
{"material": "ZrO2 with Al on 6.25% of the cation sites and compensating vacancies on 1.56% of the O sites, as a (001) film at -1% biaxial strain", "series": ["Fluorite oxides with 2 Al on cation sites and 1 anion vacancy, in a cell of 32 formula units, as a (001) film at -1% strain: the host changes", "ZrO2 with 2 Al on cation sites and 1 anion vacancy, in a cell of 32 formula units, as a (001) film: the strain changes", "ZrO2 with 2 X on cation sites and 1 anion vacancy, in a cell of 32 formula units, as a (001) film at -1% strain: the element X changes"], "method": "Plane-wave PAW DFT in our DFT code, with static nuclei, in a neutral periodic cell of 32 formula units, Zr30Al2O63. Structures were searched with the learned potential PET-MAD, which also proposed the steps, and relaxed on r²SCAN+rVV10's forces at the k-point (¼, ¼, ¼). Values in r²SCAN, PBEsol and LDA are each relaxed again in that functional, on its own lattice, and HSE06's are single points on the r²SCAN+rVV10 structures. Energies, gaps and charges are taken on four k-points that include Γ, after a search for lower electronic states, which also tries spin in the main method, and in the others if the gap is narrow. A gap is between the last filled and the first empty level there, a defect's included. The smooth cutoff is centred at 570 eV, or 510 eV in HSE06. The film is a bulk cell with no surfaces, whose plane is held at this strain from the same composition's stress-free polar phase (positive is tensile). It can stretch and shear out of that plane. The polar phase's long axis is a, its polar and spacer layers alternate along b, and its polar axis is c. Space groups are those of the pure oxides. The starting state was tested for a plateau by relaxing its atoms further, towards 0.001 eV/Å, and then its cell if they moved, and any fall of over 0.5 meV per formula unit was kept. The reversed states and any minimum on a route weren't tested so. The cations are in one fixed quasi-random arrangement. Coordinations are Hoppe's effective ones, with their weighted bond lengths. The dopants' and vacancies' sites aren't searched again in the reversed state, so it can differ in energy. Uniform reversal is a climbing elastic band on which the rows of anions along c are held in step, as is the ions' net shift along a and b. The atoms are otherwise free. A barrier is its top over the starting state. That top wasn't tested for a second unstable direction, so a lower way may lie beside it. The polarisation is half the charge that a reversal moves along c, by Berry phases. Those phases, and the images' and the reversed state's energies, are at (¼, ¼, ¼). The steepest slope is the field along c at which the band's own path would run downhill throughout. Nothing is relaxed in a field, so it only estimates the intrinsic coercive field. Real films switch by nuclei and moving walls, at lower fields. The free path holds no atoms, and its barrier depends on the cell's size. It was searched with PET-MAD, on which its way between the saddles rests. The other methods have only the saddle that is highest in the main one.", "known_errors": ["The checks against measurements give mean differences, for r²SCAN+rVV10 unless another method is named. Our marks were set beforehand. A value's is in brackets, and changes between compositions or stresses have to be within 50% of their size, with 80% going the right way.", "The polarisation by the tetragonal route, against spontaneous ones inferred from Y-doped HfO2 films: 12% off on 3 values (mark 20%). This met our marks.", "That polarisation, against √3 times the remanent one of (111) HfO2 films with Ce, Y or Zr: 2.1 times as large on 5 values (mark 20%); the changes are 46% off; 2 of 2 go the right way. This missed our marks. A remanent value counts only the part of a film that is polar and switches.", "The steepest slope of a uniform reversal's energy against its polarisation, on the route where it's least, against the coercive fields along c of (111) HfO2 films with Ce, Y or Zr: 7.7 times as large on 5 values (mark 50%). This missed our marks. Films switch by nuclei and moving walls.", "Barriers have no measured values. Other dopants weren't checked, nor the effects of vacancies or strain.", "VASP's r²SCAN+rVV10 differs by 4% on 22 barriers (of 74 meV per formula unit on average).", "In undoped crystals, on 24 barriers (of 106 meV per formula unit on average), the differences from the RPA are 5% for r²SCAN+rVV10, 7% for r²SCAN, 5% for PBEsol, 9% for LDA and 12% for HSE06.", "The free path is searched twice, the second time harder, and the lower sound one is kept. ", "Our DFT code warns that the Berry phases' mesh is coarse, but 2×2×4 k-points changed 15 polarisations by 0.3% at most.", "Another quasi-random arrangement of the dopants changed 48 uniform barriers by 11% on average, and 37 meV per formula unit at most."], "starting_state": {"r²SCAN+rVV10": {"a_b_c_A": [5.204, 4.993, 5.099], "angles_deg": [90.4, 90.4, 90.0], "volume_per_cation_site_A3": 33.13, "by_element": {"Al": {"coordination": 5.0, "bond_A": 1.899, "bader_charge_e": 2.6}, "Zr": {"coordination": 6.6, "bond_A": 2.132, "bader_charge_e": 2.69}, "O": {"coordination": 3.3, "bond_A": 2.114, "bader_charge_e": -1.36}}, "mean_anion_shifts_from_fluorite_A": {"tetragonal_along_a": 0.341, "polar_along_c": 0.236, "antipolar_along_c": 0.238}, "mean_stress_in_the_plane_GPa": -4.2}, "gap_eV": {"r²SCAN+rVV10": 4.07, "HSE06": 5.19}}, "uniform_reversal": {"by the tetragonal structure": {"motion": "The threefold oxygens go back through their fluorite sites, and the same layers end polar.", "barrier_meV_per_formula_unit": {"r²SCAN+rVV10": 46.2, "r²SCAN": 43.4, "PBEsol": 40.9, "LDA": 45.2, "HSE06": 41.7}, "polarisation_uC_per_cm2": {"r²SCAN+rVV10": 45.6, "r²SCAN": 43.4, "PBEsol": 46.2, "LDA": 48.3}, "steepest_slope_as_a_field_there_and_back_MV_per_cm": {"r²SCAN+rVV10": [10.2, 5.9], "r²SCAN": [9.2, 5.0], "PBEsol": [8.7, 5.8], "LDA": [11.6, 7.8]}, "reversed_state's_energy_meV_per_formula_unit": {"r²SCAN+rVV10": 42.1, "r²SCAN": 40.2, "PBEsol": 38.1, "LDA": 43.3}, "r²SCAN+rVV10": {"tetragonal_minimum": "yes", "note": "A structure on the way lies below both polar states, so they're only metastable against it.", "anions'_mean_travel_against_the_cations_A": 0.474, "effective_charge_of_an_anion_over_that_travel_e": -2.02, "images": {"charge_switched_uC_per_cm2": [0.0, 6.3, 13.0, 20.3, 26.6, 33.6, 41.5, 51.8, 61.8, 70.7, 78.7, 85.3, 91.1], "energy_meV_per_formula_unit": [0.0, 3.2, 9.3, 12.8, 9.9, 1.5, -3.7, 6.3, 26.6, 41.8, 46.5, 44.8, 42.1], "largest_force_left_eV_per_A": 0.04}}, "top": {"r²SCAN+rVV10": {"a_b_c_A": [5.204, 4.993, 5.115], "angles_deg": [89.3, 89.3, 90.0], "volume_per_cation_site_A3": 33.22, "by_element": {"Al": {"coordination": 5.4, "bond_A": 1.943, "bader_charge_e": 2.6}, "Zr": {"coordination": 6.4, "bond_A": 2.122, "bader_charge_e": 2.68}, "O": {"coordination": 3.2, "bond_A": 2.108, "bader_charge_e": -1.36}}, "mean_anion_shifts_from_fluorite_A": {"tetragonal_along_a": 0.329, "polar_along_c": -0.171, "antipolar_along_c": -0.179}, "mean_stress_in_the_plane_GPa": -5.3}, "gap_eV": {"r²SCAN+rVV10": 3.98, "HSE06": 5.09}}}, "with the layers changing roles": {"motion": "The spacer layers turn polar as the polar ones turn into spacers. Halfway is the Pbcn structure, or the tetragonal one where the antipolar shift vanishes.", "no_band_to_a_reversed_state": "In r²SCAN+rVV10 the reversed state relaxed to a structure nearer to the tetragonal phase. It ended 0.17 Å rms from the pure tetragonal phase, with 0 atoms over 0.7 Å from its sites, and 7% of the way to the antipolar phase."}, "across the cation planes": {"motion": "The threefold oxygens go on through a plane of cations, by the Pbcm structure. That moves charge the opposite way to the other two routes.", "barrier_meV_per_formula_unit": {"r²SCAN+rVV10": 121.2, "r²SCAN": 133.5, "PBEsol": 122.2, "LDA": 120.0, "HSE06": 151.7}, "polarisation_uC_per_cm2": {"r²SCAN+rVV10": 72.1, "r²SCAN": 73.7, "PBEsol": 71.0, "LDA": 71.9}, "steepest_slope_as_a_field_there_and_back_MV_per_cm": {"r²SCAN+rVV10": [16.1, 11.6], "r²SCAN": [16.7, 12.3], "PBEsol": [16.2, 12.1], "LDA": [17.0, 13.0]}, "reversed_state's_energy_meV_per_formula_unit": {"r²SCAN+rVV10": 17.0, "r²SCAN": 16.4, "PBEsol": 14.6, "LDA": 16.6}, "r²SCAN+rVV10": {"anions'_mean_travel_against_the_cations_A": 0.763, "effective_charge_of_an_anion_over_that_travel_e": -1.98, "images": {"charge_switched_uC_per_cm2": [0.0, 8.2, 18.4, 32.6, 51.1, 76.5, 93.5, 110.9, 125.2, 136.7, 144.2], "energy_meV_per_formula_unit": [0.0, 6.7, 32.9, 73.3, 103.5, 121.1, 110.6, 82.1, 49.8, 24.5, 17.0], "largest_force_left_eV_per_A": 0.04}}, "top": {"r²SCAN+rVV10": {"a_b_c_A": [5.204, 4.993, 5.02], "angles_deg": [89.6, 90.0, 90.0], "volume_per_cation_site_A3": 32.61, "by_element": {"Al": {"coordination": 5.2, "bond_A": 1.918, "bader_charge_e": 2.59}, "Zr": {"coordination": 6.2, "bond_A": 2.126, "bader_charge_e": 2.67}, "O": {"coordination": 3.1, "bond_A": 2.097, "bader_charge_e": -1.35}}, "mean_anion_shifts_from_fluorite_A": {"tetragonal_along_a": 0.367, "polar_along_c": 0.631, "antipolar_along_c": 0.63}, "mean_stress_in_the_plane_GPa": -1.5}, "gap_eV": {"r²SCAN+rVV10": 3.75, "HSE06": 4.88}}}}, "easiest_uniform_route": {"r²SCAN+rVV10": "by the tetragonal structure", "LDA": "by the tetragonal structure", "HSE06": "by the tetragonal structure"}, "lowest_free_path_found": {"search": "PET-MAD relaxed 8 paths, towards 2 reversed states. The one that was kept, by its r²SCAN+rVV10 top, began as the route across the cation planes, taken by single rows of oxygen. It has 8 high summits in PET-MAD, of which r²SCAN+rVV10 refined 1.", "barrier_meV_per_formula_unit": {"r²SCAN+rVV10": 41.7, "r²SCAN": 41.9, "PBEsol": 36.3, "LDA": 41.1, "HSE06": 43.7}, "PET-MAD": {"deepest_well_on_the_way_under_both_polar_states_meV_per_formula_unit": 30}, "r²SCAN+rVV10": {"barrier_eV_per_cell": 1.33, "barrier_over_the_lowest_uniform_one": 0.9, "rows_of_oxygen_at_the_top": {"under a fifth of the way": 0, "on their way": 3, "over four fifths of the way": 5}}, "top": {"r²SCAN+rVV10": {"a_b_c_A": [5.204, 4.993, 5.125], "angles_deg": [92.5, 90.5, 90.0], "volume_per_cation_site_A3": 33.26, "by_element": {"Al": {"coordination": 4.9, "bond_A": 1.919, "bader_charge_e": 2.59}, "Zr": {"coordination": 6.6, "bond_A": 2.131, "bader_charge_e": 2.68}, "O": {"coordination": 3.3, "bond_A": 2.112, "bader_charge_e": -1.36}}, "mean_anion_shifts_from_fluorite_A": {"tetragonal_along_a": 0.288, "polar_along_c": 0.848, "antipolar_along_c": 0.844}, "mean_stress_in_the_plane_GPa": -3.3}, "gap_eV": {"r²SCAN+rVV10": 4.08, "HSE06": 5.21}}}, "changes": {"from": "ZrO2 with Al on 6.25% of the cation sites and compensating vacancies on 1.56% of the O sites, as a (001) film at 0% biaxial strain", "the barrier to uniform reversal across the cation planes, in meV per formula unit": {"r²SCAN+rVV10": -10.8, "r²SCAN": -13.1, "PBEsol": -9.3, "LDA": -6.3, "HSE06": -13.8, "methods_agree_on_the_sign": "yes"}, "the barrier on the lowest free path found, in meV per formula unit": {"r²SCAN+rVV10": 20.9, "r²SCAN": 22.9, "PBEsol": 15.5, "LDA": 18.8, "HSE06": 25.1, "methods_agree_on_the_sign": "yes", "note": "The two paths lead to different reversed states, by different routes, which the methods can rank differently."}, "the polarisation that reverses across the cation planes, in μC/cm²": {"r²SCAN+rVV10": -1.5, "r²SCAN": -1.3, "PBEsol": -1.1, "LDA": 0.0, "methods_agree_on_the_sign": "too close to tell"}}, "r²SCAN+rVV10_structure_at_the_top_by_the_tetragonal_structure": {"cell_A": [[10.408, 0.0, 0.0], [0.0, 9.987, 0.0], [0.126, 0.123, 10.228]], "fractional_positions": {"Al": "0.9766 0.9891 0.0191; 0.2792 0.4978 0.2744", "Zr": "0.9942 0.0090 0.5291; 0.0140 0.2436 0.2673; 0.0165 0.2331 0.7851; 0.9880 0.5046 0.0221; 0.9880 0.4991 0.5168; 0.0098 0.7502 0.2714; 0.9940 0.7379 0.7660; 0.2660 0.0119 0.2814; 0.2646 0.0176 0.7675; 0.2457 0.2465 0.0319; 0.2360 0.2624 0.5152; 0.2591 0.5086 0.7800; 0.2432 0.7336 0.0485; 0.2362 0.7416 0.5223; 0.4863 0.9996 0.0265; 0.4886 0.0057 0.5307; 0.5139 0.2426 0.2797; 0.5140 0.2413 0.7824; 0.4897 0.5017 0.0302; 0.4825 0.5045 0.5262; 0.5078 0.7446 0.2769; 0.5086 0.7396 0.7792; 0.7699 0.0057 0.2778; 0.7662 0.0034 0.7805; 0.7444 0.2358 0.0292; 0.7367 0.2404 0.5274; 0.7608 0.5048 0.2753; 0.7583 0.5002 0.7737; 0.7417 0.7439 0.0272; 0.7350 0.7418 0.5250", "O": "0.1564 0.1249 0.1607; 0.1117 0.1241 0.4020; 0.1427 0.1220 0.6472; 0.1098 0.0820 0.9047; 0.0766 0.3496 0.1026; 0.1694 0.3822 0.3652; 0.0727 0.3511 0.6163; 0.1721 0.3475 0.8651; 0.1524 0.6070 0.1760; 0.0872 0.6443 0.4216; 0.1361 0.6134 0.6579; 0.1103 0.6398 0.9079; 0.0827 0.8578 0.0945; 0.1681 0.8634 0.3666; 0.0909 0.8676 0.6424; 0.4002 0.1349 0.1498; 0.3631 0.1408 0.4043; 0.3898 0.1395 0.6558; 0.3633 0.1374 0.9011; 0.3262 0.3986 0.1286; 0.4166 0.3952 0.3678; 0.3240 0.4031 0.6213; 0.4212 0.3951 0.8711; 0.3944 0.6335 0.1515; 0.3431 0.6280 0.3927; 0.3864 0.6432 0.6479; 0.3570 0.6351 0.9042; 0.3346 0.8911 0.1296; 0.4226 0.8945 0.3740; 0.3281 0.9016 0.6147; 0.3923 0.8863 0.8730; 0.6467 0.1064 0.1513; 0.6128 0.1084 0.4007; 0.6413 0.1063 0.6525; 0.6126 0.1040 0.9015; 0.5802 0.3461 0.1137; 0.6704 0.3500 0.3649; 0.5715 0.3467 0.6142; 0.6765 0.3419 0.8634; 0.6424 0.6086 0.1472; 0.6023 0.6115 0.3991; 0.6344 0.6080 0.6491; 0.6075 0.6055 0.8971; 0.5801 0.8475 0.1126; 0.6734 0.8499 0.3621; 0.5781 0.8499 0.6177; 0.6642 0.8499 0.8656; 0.9060 0.1243 0.1453; 0.8632 0.1415 0.4013; 0.8916 0.1359 0.6540; 0.8657 0.1317 0.9037; 0.8296 0.3946 0.1124; 0.9218 0.4006 0.3560; 0.8202 0.3996 0.6067; 0.9264 0.3999 0.8581; 0.8947 0.6365 0.1456; 0.8500 0.6398 0.3934; 0.8845 0.6331 0.6444; 0.8540 0.6332 0.8962; 0.8359 0.8940 0.1162; 0.9242 0.9006 0.3725; 0.8361 0.8887 0.6235; 0.9256 0.8918 0.8746"}}, "run_times": ["tighter r²SCAN+rVV10 relaxations of the phases in our DFT code, 6 runs (95 atoms): 43 to 117 s each on 8 vCPUs (AMD EPYC, Intel Xeon).", "one route's r²SCAN+rVV10 relaxations and elastic bands in our DFT code, with starts and steps from PET-MAD, 3 runs (95 atoms): 343 to 1,366 s each on 8 vCPUs (Intel Xeon).", "a search for paths with PET-MAD, and its r²SCAN+rVV10 saddles in our DFT code, 2 runs (95 atoms): 1,526 to 1,542 s each on 16 vCPUs (Intel Xeon).", "r²SCAN+rVV10 single points in our DFT code, with a search for lower electronic states and Bader charges (95 atoms): 1,773 s on 8 vCPUs (Intel Xeon).", "the phases, bands and saddle relaxed again in r²SCAN, in our DFT code, with steps from PET-MAD (95 atoms): 1,601 s on 8 vCPUs (Intel Xeon).", "tighter r²SCAN relaxations of the phases in our DFT code (95 atoms): 795 s on 8 vCPUs (Intel Xeon).", "r²SCAN single points in our DFT code, with a search for lower electronic states (95 atoms): 1,137 s on 8 vCPUs (AMD EPYC).", "the phases, bands and saddle relaxed again in PBEsol, in our DFT code, with steps from PET-MAD (95 atoms): 1,457 s on 8 vCPUs (Intel Xeon).", "tighter PBEsol relaxations of the phases in our DFT code (95 atoms): 157 s on 8 vCPUs (AMD EPYC).", "PBEsol single points in our DFT code, with a search for lower electronic states (95 atoms): 93 s on 8 vCPUs (AMD EPYC).", "the phases, bands and saddle relaxed again in LDA, in our DFT code, with steps from PET-MAD (95 atoms): 685 s on 8 vCPUs (AMD EPYC).", "tighter LDA relaxations of the phases in our DFT code (95 atoms): 116 s on 8 vCPUs (AMD EPYC).", "LDA single points in our DFT code, with a search for lower electronic states (95 atoms): 153 s on 8 vCPUs (Intel Xeon).", "HSE06 single points in our DFT code, with a search for lower electronic states (95 atoms): 1,908 s on 16 vCPUs (Intel Xeon).", "r²SCAN+rVV10 single points in our DFT code, with a search for lower electronic states and Berry phases (95 atoms): 1,115 s on 8 vCPUs (Intel Xeon).", "r²SCAN single points in our DFT code, with a search for lower electronic states and Berry phases (95 atoms): 2,037 s on 8 vCPUs (Intel Xeon).", "PBEsol single points in our DFT code, with a search for lower electronic states and Berry phases (95 atoms): 330 s on 8 vCPUs (Intel Xeon).", "LDA single points in our DFT code, with a search for lower electronic states and Berry phases (95 atoms): 237 s on 8 vCPUs (AMD EPYC).", "HSE06 single points in our DFT code, with a search for lower electronic states (95 atoms): 12 s on one H100."]}